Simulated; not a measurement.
{"formula": "Ac2Cu2O5", "space_group": "C2/m", "property": "relaxed structure and formation energy", "method": {"name": "r²SCAN", "program": "dft", "known_error": "On oxides and halides in our tests, it missed measured formation enthalpies by 0.07 eV per atom and volumes by 1% on average."}, "notes": ["A learned potential took the relaxation's first steps, and DFT finished it. No distortion of lower symmetry was looked for, except any that an order of spins or orbitals brings, so the crystal may be unstable against one.", "The values with spin–orbit coupling rest on a further run, with no atom moved and the spins started along c. All the others leave it out.", "The hull is built from a list of measured and predicted phases of these elements, in the same method. Most of those were relaxed by a learned potential and then loosely by DFT, which in a few left the potential's cell as it was.", "In our tests the cohesive energies of 22 transition metals missed by 0.4 eV per atom on average, and a compound carries its elements' errors in proportion.", "A label such as O1 counts that element's sites, in the structure's order.", "The formation energy is relative to fcc Cu, fcc Ac and O₂ molecules.", "Our list of phases has no other structure of this formula, so none was compared.", "Actinium has no stable isotope, so this crystal is radioactive.", "Its gap is called direct or indirect in the zone of the magnetic cell, which is twice as large as the crystal's primitive cell and folds its bands.", "r²SCAN can choose the wrong magnetic order, or give one to a crystal that really has none."], "caution": "Some of these results are doubtful; see the notes after them.", "structure": {"cell": {"a": 13.386, "b": 4.141, "c": 5.209, "beta": 107.35}, "sites": [["Cu", "4i", 0.091, 0, 0.7821], ["Ac", "4i", 0.3798, 0, 0.6892], ["O", "2a", 0, 0, 0], ["O", "4i", 0.1814, 0, 0.5727], ["O", "4i", 0.4158, 0, 0.2187]], "relaxed_in": "r²SCAN", "before_relaxation": {"source": "a calculated one from the Alexandria database", "space_group": "C2/m", "cell": {"a": 13.391, "b": 4.204, "c": 5.208, "beta": 107.24}, "sites": [["Cu", "4i", 0.0911, 0, 0.7811], ["Ac", "4i", 0.3801, 0, 0.6882], ["O", "2a", 0, 0, 0], ["O", "4i", 0.1816, 0, 0.5694], ["O", "4i", 0.4143, 0, 0.2187]]}}, "values": {"formation_energy_eV_per_atom": -2.339, "energy_above_hull_meV_per_atom": 32, "cohesive_energy_eV_per_atom": 5.57, "band_gap_eV": 0.93, "gap_is_direct": false, "least_direct_gap_eV": 1.12, "density_g_per_cm3": 7.97, "volume_Å3_per_atom": 15.31, "magnetic_order": "antiferromagnetic", "kind_of_order_is_decided_in_this_method": true, "net_moment_μB_per_formula_unit": 0.0, "formation_energy_with_spin_orbit_eV_per_atom": -2.337, "band_gap_with_spin_orbit_eV": 0.93, "dimensions_of_bonding": 3, "is_polar": false, "nearest_neighbours_Å": {"Cu–O": 1.86, "Ac–O": 2.48}, "neighbours": {"Cu": "4 O (1 at 1.86, 1 at 1.90 and 2 at 2.07 Å), 1 Cu at 3.21 Å and 6 Ac (2 at 3.32, 2 at 3.37 and 2 at 3.42 Å) [CuO₄ square, uneven bonds]", "Ac": "8 O at 2.48 to 2.82 Å and 6 Cu (2 at 3.32, 2 at 3.37 and 2 at 3.42 Å) [distorted AcO₈ cube]", "O1": "2 Cu at 1.90 Å (180° apart) and 4 Ac at 2.82 Å", "O2": "1 Cu at 1.86 Å and 3 Ac (2 at 2.48 and 1 at 2.54 Å)", "O3": "2 Cu at 2.07 Å (175° apart) and 3 Ac (2 at 2.63 and 1 at 2.65 Å)"}, "shortest_distances_of_other_pairs_Å": {"Ac–Ac": 3.82}, "lowest_mixture_of_other_formulas": [{"formula": "Ac2CuO4", "space_group": "I4/mmm", "share_of_atoms": 0.778, "formation_energy_eV_per_atom": -2.829, "structure_is_from": "our own calculations"}, {"formula": "CuO", "space_group": "C2/c", "share_of_atoms": 0.222, "formation_energy_eV_per_atom": -0.771, "structure_is_from": "the Materials Project"}], "energy_above_that_mixture_meV_per_atom": 32}, "notes_on_the_results": {"notes": ["Through its 4 O, Cu shares edges with 6 Ac, and corners with 3 Cu (Cu–O–Cu 175 to 180°) and 1 Ac. Through its 8 O, Ac shares a face with 1 Ac, edges with 6 Cu and 5 Ac, and corners with 1 Cu and 4 Ac.", "Without a U, the gap in r²SCAN of a compound with moments on an open d shell can be several times too narrow."]}, "run_times": {"relaxation_and_ground_state": ["The learned potential PET-MAD, first guess at the structure, which DFT may not use (9 atoms): 12 s on 4 vCPUs (AMD EPYC).", "r²SCAN single point, 8 runs (9 atoms): from 14 s (144 k-points, light settings) to 1.7 min (144 k-points, spin-polarised, light settings) on 4 vCPUs (Intel Xeon), summing to 5.8 min.", "r²SCAN single point, 12 runs (spin-polarised): from 14 s (18 atoms, 80 k-points, light settings) to 62 s (18 atoms, 81 k-points, light settings) on 16 vCPUs, summing to 7.0 min.", "r²SCAN relaxation, 2 runs (9 atoms, 315 k-points, spin-polarised): 2.2 min (8 steps) and 2.4 min (10 steps) on 16 vCPUs (Intel Xeon).", "r²SCAN single point with band energies, 4 runs (18 atoms, spin-polarised): from 40 s (60 k-points, bands at 14 k-points) to 61 s (140 k-points, bands at 245 k-points) on 16 vCPUs, summing to 3.5 min.", "r²SCAN+SOC single point with band energies (18 atoms, 60 k-points, bands at 14 k-points): 8.2 min on 16 vCPUs (Intel Xeon).", "Together these used 6.6 vCPU-hours."]}}